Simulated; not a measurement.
{"formula": "Rb3KTl2F6", "space_group": "C2/m", "property": "spin–orbit splittings at the band edges", "method": {"name": "r²SCAN with spin–orbit coupling", "program": "dft", "known_error": "In our tests on 11 semiconductors with no atom heavier than tellurium, r²SCAN's split-off energies were typically 5% under the measured ones (in Carrier and Wei, arXiv:cond-mat/0403409), while its gaps are usually too narrow, and its spin splittings have had only one test against measurement (Sakano et al., arXiv:1205.3005)."}, "notes": ["The bands, and so the gap, were made self-consistent with spin–orbit coupling, with no atom moved.", "The crystal has an inversion, which with time reversal keeps every level twofold, so no band's spins are split.", "Coordinates of k are in the reciprocal axes of the conventional cell.", "The remaining notes are on the crystal's structure and ground state.", "Without spin–orbit coupling, the gap in r²SCAN of a halide of Tl or Pb is typically about 10% too narrow.", "With spin–orbit coupling a gap in r²SCAN is usually too narrow, so it needn't be nearer the real one than the gap without."], "structure": {"cell": {"a": 6.811, "b": 11.788, "c": 6.817, "beta": 109.48}, "sites": [["Rb", "2a", 0, 0, 0], ["Rb", "4g", 0, 0.3313, 0], ["K", "2d", 0, 0.5, 0.5], ["Tl", "4h", 0, 0.1659, 0.5], ["F", "4i", 0.2571, 0, 0.7453], ["F", "8j", 0.2434, 0.3377, 0.7437]], "relaxed_in": "r²SCAN", "starting_structure": "a calculated one from the Alexandria database"}, "values": {"r²SCAN_gap_without_the_coupling_eV": 4.25, "r²SCAN_gap_with_the_coupling_eV": 4.08, "valence_top_at": "near k = (0.08, 0, −0.25)", "conduction_bottom_at": "zone-boundary point k = (0, 0, 0.5)", "valence_spin_splitting_meV": 0, "valence_spin_splitting_coefficient_α_eV_Å": 0, "conduction_spin_splitting_meV": 0, "conduction_spin_splitting_coefficient_α_eV_Å": 0}, "ground_state": {"method": "r²SCAN", "program": "dft", "energy_above_hull_meV_per_atom": 20, "magnetic_order": "none"}, "notes_on_the_results": {"notes": ["Without the coupling, neither edge is a threefold level that lies clear of the other bands, so no split-off energy is given."]}, "run_times": {"this_property": ["r²SCAN+SOC single point with band energies (12 atoms, 32 k-points, with a search for the band edges over many further k-points): 17 s on 16 vCPUs (Intel Xeon)."]}}